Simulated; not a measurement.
{"formula": "Sc2Rh4Ga3", "space_group": "C2/m", "property": "Bader charges", "method": {"name": "r²SCAN, with Bader's analysis of the density", "program": "our DFT code", "known_error": "In our tests on over 100 crystals, our DFT code's and VASP's mean charges of an element differed by 0.01 e in the median, and by about 0.3 e at most, in perchlorates, where our DFT code's match a calculation with all the electrons."}, "notes": ["Sites are numbered by element in the order of the structure's list, and are given only where an element's atoms differ by 0.05 e or more.", "A Bader charge is not an oxidation state: in a salt it's usually smaller, and in an alloy it also counts how the atoms share the space.", "Our own script averages the atoms' charges, and gives any maximum of the density on a bond between two like atoms of a non-metal or metalloid to those atoms.", "Electrons between the atoms, as in an electride, count as an atom's unless the density has a maximum there."], "values": {"mean_charges_e": {"Sc": 1.56, "Rh": -0.94, "Ga": 0.2}, "charges_of_unlike_sites_e": {"Ga1": 0.33, "Ga2": 0.14}, "mean_basin_volumes_Å3": {"Sc": 9.6, "Rh": 18.8, "Ga": 13.9}}, "structure": {"cell": {"a": 7.777, "b": 4.294, "c": 8.172, "beta": 94.72}, "sites": [["Sc", "4i", 0.3137, 0, 0.7777], ["Rh", "4i", 0.0353, 0, 0.3313], ["Rh", "4i", 0.3453, 0, 0.1048], ["Ga", "2a", 0, 0, 0], ["Ga", "4i", 0.3562, 0, 0.4192]], "relaxed_in": "r²SCAN", "starting_structure": "a calculated one from the Alexandria database"}, "ground_state": {"method": "r²SCAN", "program": "our DFT code", "energy_above_hull_meV_per_atom": 90, "magnetic_order": "none"}, "run_times": {"this_property": ["Our DFT code, r²SCAN single point with Bader charges (9 atoms, 720 k-points): 18 s on 16 vCPUs (Intel Xeon)."]}}